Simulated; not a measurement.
{"formula": "Sr3Ge2B6O16", "space_group": "P-1", "property": "surface energy and band edges", "of": {"face": "(0 0 1)", "termination": "half a plane of O, with GeO at 1.57 Å, half a plane of O at 2.31 Å and BO at 2.72 Å beneath it as cut"}, "method": {"name": "r²SCAN on a slab, with HSE06 for the band edges that are marked so", "program": "dft", "known_error": "In our tests on ten faces, ionisation energies were on average 0.4 eV off in HSE06 and 0.8 in r²SCAN, and up to 1.1 and 1.7 too low (MgO), and seven faces' affinities 0.3 and 0.4 eV off on average, and up to 0.9 and 1.2; the surface energy is untested."}, "notes": ["The cut parts groups that share a corner in the crystal, and leaves the bridging O on only one of them. Such a face may bond again in a way that wasn't found, and lie much lower.", "The band edges are the crystal's own, and leave out the face's states in the gap.", "The cut isn't flat, but goes round some atoms.", "The cut breaks 10.9 Sr–O (2.60 to 2.63 Å) and 5.4 B–O (1.49 Å) bonds per nm², for the two new faces together.", "The slab is bare and stoichiometric. A learned potential (PET-OMat) chose its cut and starting positions, from which r²SCAN relaxed it, with its middle held. A reconstruction may have been missed.", "The remaining notes are on the crystal's structure and ground state.", "The gap in r²SCAN is typically 20 to 30% too narrow, by our tests."], "caution": "Some of these results are doubtful; see the notes after them.", "structure": {"cell": {"a": 5.005, "b": 7.343, "c": 8.483, "alpha": 76.49, "beta": 77.2, "gamma": 89.74}, "sites": [["Sr", "1a", 0, 0, 0], ["Sr", "2i", 0.0967, 0.593, 0.7575], ["Ge", "2i", 0.2991, 0.1856, 0.553], ["B", "2i", 0.2707, 0.7422, 0.3042], ["B", "2i", 0.46, 0.3117, 0.9606], ["B", "2i", 0.4611, 0.0903, 0.2409], ["O", "2i", 0.0293, 0.3074, 0.6406], ["O", "2i", 0.1869, 0.3216, 0.9883], ["O", "2i", 0.266, 0.1827, 0.3535], ["O", "2i", 0.2935, 0.9639, 0.6885], ["O", "2i", 0.3312, 0.9347, 0.2043], ["O", "2i", 0.3748, 0.6112, 0.1974], ["O", "2i", 0.3871, 0.704, 0.454], ["O", "2i", 0.409, 0.7719, 0.9147]], "relaxed_in": "r²SCAN", "starting_structure": "a measured one from the Crystallography Open Database", "slab": {"atoms": 81, "thickness_A": 24.1, "surface_cell": {"a": 5.0, "b": 7.34, "gamma": 89.7}}}, "values": {"surface_energy_J_per_m2": 1.52, "ionisation_energy_eV": 10.36, "electron_affinity_eV": 4.99, "ionisation_energy_hse06_eV": 11.31, "electron_affinity_hse06_eV": 4.7, "gap_at_face_eV": 2.86, "filled_surface_states_above_valence_top_eV": 2.51, "tensile_surface_stress_averaged_over_directions_N_per_m": 0.7, "outer_atoms_move_out_from_slab_middle_A": {"O": -0.26}}, "ground_state": {"method": "r²SCAN", "program": "dft", "energy_above_hull_meV_per_atom": 0, "magnetic_order": "none"}, "notes_on_the_results": {"notes": ["The face's states suggest that broken B–O bonds are left dangling, and a face that rebonds can have a far lower energy and other band edges."]}, "run_times": {"this_property": ["The learned potential PET-OMat, first guess at the structure, which DFT may not use (27 atoms): 12 s on 4 vCPUs (Intel Xeon).", "The learned potential PET-OMat, screening and relaxations of candidate slabs, 4 runs: from 2.8 min (at most 128 atoms, 1 face) to 9.1 min (at most 128 atoms, 13 faces) on 16 vCPUs (Intel Xeon), summing to 21 min.", "r²SCAN relaxation in a fixed cell, 6 runs (cell with vacuum): from 21 s (54 atoms, 8 k-points, 6 steps) to 57 s (81 atoms, 12 k-points, 8 steps) on 16 vCPUs (AMD EPYC), summing to 4.3 min.", "r²SCAN single point, 11 runs: from 7 s (27 atoms, 48 k-points) to 35 s (81 atoms, 12 k-points, cell with vacuum) on 16 vCPUs (AMD EPYC), summing to 3.5 min.", "r²SCAN single point (27 atoms, 36 k-points): 15 s on 4 vCPUs (AMD EPYC).", "r²SCAN single point with band energies, 3 runs (81 atoms, 12 k-points, cell with vacuum): from 64 s (bands at 22 k-points) to 92 s (bands at 29 k-points) on 16 vCPUs (AMD EPYC), summing to 3.8 min.", "r²SCAN single point with band energies, 2 runs (27 atoms, 24 k-points, bands at 1 k-point): 10 to 14 s each on 4 vCPUs (AMD EPYC).", "HSE06 single point with band energies (27 atoms, 24 k-points, bands at 1 k-point): 32 s on 16 vCPUs (AMD EPYC).", "HSE06 single point, 3 runs (54 atoms, 6 k-points, cell with vacuum): 8.9 to 15 min each on 16 vCPUs (AMD EPYC), summing to 36 min.", "Together these used 19 vCPU-hours.", "These runs were for 3 cuts of its faces together."]}}